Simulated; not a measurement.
{"formula": "La4MgFe", "space_group": "F-43m", "property": "magnetic moments under pressure", "method": {"name": "r²SCAN, from cells of slightly less and more volume with the shape and atoms relaxed, at 0 K", "program": "dft", "known_error": "In our tests of r²SCAN on three strongly magnetic metals, the net moment's fall with pressure was within 12% of the measured one in two of them, but three times too small in YFe₂, and in 29 crystals whose d ln m/d ln V was 1 or more, another meta-GGA found no magnetic order in half, and typically differed by a factor of two in the rest."}, "notes": ["The remaining notes are on the crystal's structure and ground state.", "r²SCAN puts the magnetic metals Cr, Fe and Co too low in energy beside many of their compounds, so one that has been made can seem unstable, most of all where that element is among its competing phases.", "r²SCAN can give a metal moments that are too large, or that the real one lacks, and can choose the wrong order."], "caution": "The crystal's structure or ground state is in some doubt; see the notes after the results.", "structure": {"cell": {"a": 14.371}, "sites": [["La", "16e", 0.0956, 0.0956, 0.0956], ["La", "24f", 0.3087, 0, 0], ["La", "24g", 0.5614, 0.25, 0.25], ["Mg", "16e", 0.3272, 0.3272, 0.3272], ["Fe", "16e", 0.8858, 0.8858, 0.8858]], "relaxed_in": "r²SCAN", "starting_structure": "a guess, made by putting other elements into another crystal's structure, and relaxing or resizing it with learned potentials"}, "values": {"log_moment_slope_with_log_volume": 1.68, "hydrostatic_bulk_modulus_GPa": 29.6}, "ground_state": {"method": "r²SCAN", "program": "dft", "energy_above_hull_meV_per_atom": 101, "magnetic_order": "antiferromagnetic"}, "notes_on_the_results": {"notes": ["With 2% less and more volume (steps of 0.02 in ln V), and the shape and atoms relaxed, in the same magnetic order, the pressure changes by +0.61 and −0.58 GPa, which is a bulk modulus of 29.6 GPa.", "The integral of the spin density's size, which is 0.70 μB per atom, changes by −3.50% when squeezed and by +3.22% when stretched, so d ln m/d ln V is 1.68.", "The remaining notes are on the crystal's structure and ground state.", "In its magnetic order, a distortion strains the crystal by up to 0.2% and shifts atoms by up to 0.04 Å, which is averaged out in the structure that is given."]}, "run_times": {"this_property": ["r²SCAN relaxation in a fixed cell, 5 runs (24 atoms, 5×5×5 k-mesh, spin-polarised): from 3.6 min (1 step) to 16 min (3 steps) on 16 vCPUs, summing to 52 min."]}}